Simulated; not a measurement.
{"formula": "AuSn", "space_group": "Fm-3m", "property": "optical response and colour of a metal", "method": {"name": "r²SCAN", "program": "dft", "known_error": "In our tests on 21 metals, its reflectance near 633 nm missed the measured one by 4 percentage points in the median, but by 19 to 28 in copper, TiN and AuAl₂, and in an earlier test by 38 in VN."}, "notes": ["The spectrum is that of independent particles, without local fields or spin–orbit coupling. The free electrons' damping isn't calculated, but taken as 0.1 eV. The transitions between bands are smeared by 0.1 eV, and their lifetimes, which would smooth peaks and dips, are left out.", "A reflectance is a flat surface's at normal incidence, and the colour is that of its mirror reflection in daylight. They and ε are means over polarisations. The film is free-standing and has that mean ε, and the sunlight is AM1.5G. The sphere is far smaller than the wavelength, and a value for a range is a mean over photon energy. The dip is the lowest clear local minimum from 390 to 750 nm, and its place is only rough.", "r²SCAN puts the filled d bands of Au too high, so any transitions from them begin too low, in a true metal by some tenths of an eV.", "The lowest plasmon is taken as the first energy at which ε₁ rises through zero with an ε₂ under 2, or under 5 if that zero is sharp. The strongest peak of energy loss can lie far higher. Over 8 eV ε₁ often grazes zero, so the plasmon can be many eV wide, and another zero could have counted. Its energy hasn't been tested against measurement."], "values": {"unscreened_plasma_energy_of_free_electrons_eV": 10.27, "lowest_plasmon_eV": 10.37, "interband_onset_eV": null, "reflectance_percent": {"450 nm": 86, "550 nm": 85, "633 nm": 77, "650 nm": 77}, "permittivity_at_633_nm": {"ε1": -26, "ε2": 28}, "dip_in_reflectance": {"wavelength_nm": 660, "reflectance_percent": 77}, "interband_ε2": {"0.5 eV": 9.4, "0.75 eV": 13, "1 eV": 18, "1.25 eV": 19, "1.5 eV": 19, "2 eV": 26, "3 eV": 4.8, "5 eV": 2.9}, "plasmonic_quality_−ε1/ε2_at_633_nm": 0.92, "colour_CIELAB": {"L*": 93, "a*": -3, "b*": -2, "C*": 3}, "sunlight_absorbed_by_an_opaque_piece_percent": 14, "daylight_through_a_10_nm_film_percent": 14, "absorption_of_a_small_sphere_in_water_um2_per_um3": {"400 to 700 nm": 6.1, "700 to 1350 nm": 1.8}, "mean_interband_ε2_from_800_to_2500_nm": 16}, "structure": {"cell": {"a": 5.693}, "sites": [["Au", "4a", 0, 0, 0], ["Sn", "4b", 0.5, 0.5, 0.5]], "relaxed_in": "r²SCAN", "starting_structure": "a calculated one from the Alexandria database"}, "ground_state": {"method": "r²SCAN", "program": "dft", "energy_above_hull_meV_per_atom": 43, "magnetic_order": "none"}, "notes_on_the_results": {"notes": ["With the transitions between bands, the lowest plasmon lies at 10.37 eV, where the mean ε₁ rises through zero and ε₂, with the free electrons' part, is 1.1.", "Up to 8 eV, the mean ε₂ of the transitions between bands has local peaks of 26 at 2.0 eV, 3.1 at 5.3 eV and 2.9 at 7.4 eV. It is already over 1 at 0.3 eV, the lowest energy that is looked at, so no onset is given. A clear window, in which it stays under 1 just above the plasmon, is looked for only where the plasmon lies under 5 eV.", "Between 0.5 and 5 eV, a small sphere of it in water absorbs with its most prominent peak at 1.88 eV, where its cross-section for each volume is 4.8 μm² per μm³ and ε is −24 + 26i. By 5 eV that cross-section has risen further, to 174. The sphere's plasmon needs ε₁ near −3.5 and a small ε₂.", "The remaining notes are on the crystal's structure and ground state.", "The crystal's relaxation began in space group P2_12_12_1 with 16 atoms in the primitive cell, and ended within 0.03 Å of the higher symmetry of space group Fm-3m.", "The crystal lies 43 meV per atom above another structure of this formula, a measured one (COD 1510301) in space group P6_3/mmc."]}, "run_times": {"this_property": ["r²SCAN single point with independent-particle optics (2 atoms, 11×11×11 k-mesh, 32 bands, k·p interpolation between the k-points): 19 s on 4 vCPUs (AMD EPYC)."]}}